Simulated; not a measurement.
{"formula": "Pd2Ag5", "space_group": "C2/m", "property": "relaxed structure and formation energy", "method": {"name": "r²SCAN", "program": "dft", "known_error": "On alloys and other crystals with few anions or none in our tests, it missed measured formation enthalpies by 0.05 eV per atom and volumes by 1.5% on average. Its competing phases and elements may have used one too. Put on one zero, their energies agreed within 0.13 meV per atom in nine of ten, but about one magnetic run in fifty ended in another state."}, "notes": ["A learned potential took the relaxation's first steps, and DFT finished it. No distortion of lower symmetry was looked for, except any that an order of spins or orbitals brings, so the crystal may be unstable against one.", "The hull is built from a list of measured and predicted phases of these elements, in the same method. Most of those were relaxed by a learned potential and then loosely by DFT, which in a few left the potential's cell as it was.", "In our tests the cohesive energies of 22 transition metals missed by 0.4 eV per atom on average, and a compound carries its elements' errors in proportion.", "The states at the Fermi level are averaged over about 0.1 eV.", "A label such as Ag1 counts that element's sites, in the structure's order.", "The formation energy is relative to fcc Pd (ferromagnetic in r²SCAN, unlike the real metal; the moments lower it by about 10 meV per atom) and fcc Ag.", "Our list of phases has no other structure of this formula, so none was compared."], "values": {"formation_energy_eV_per_atom": -0.075, "energy_above_hull_meV_per_atom": 0, "cohesive_energy_eV_per_atom": 3.3, "band_gap_eV": 0.0, "states_at_fermi_level_per_eV_per_atom": 0.25, "unenhanced_sommerfeld_coefficient_mJ_per_K2_per_mol_of_atoms": 0.6, "density_g_per_cm3": 10.82, "volume_Å3_per_atom": 16.49, "magnetic_order": "none", "dimensions_of_bonding": 3, "is_polar": false, "nearest_neighbours_Å": {"Ag–Ag": 2.82, "Pd–Pd": 2.84}, "neighbours": {"Pd": "1 Pd at 2.84 Å and 11 Ag (5 at 2.85, 5 at 2.86 and 1 at 2.87 Å) [cuboctahedron]", "Ag1": "8 Ag (2 at 2.85 and 6 at 2.86 Å) and 4 Pd at 2.86 Å [cuboctahedron]", "Ag2": "7 Ag at 2.82 to 2.87 Å and 5 Pd (4 at 2.85 and 1 at 2.87 Å) [cuboctahedron]", "Ag3": "8 Ag (2 at 2.85, 4 at 2.86 and 2 at 2.87 Å) and 4 Pd (1 at 2.85 and 3 at 2.86 Å) [cuboctahedron]"}, "lowest_mixture_of_other_formulas": [{"formula": "PdAg3", "space_group": "P4/mmm", "share_of_atoms": 0.816, "formation_energy_eV_per_atom": -0.075, "structure_is_by_analogy": true}, {"formula": "Pd4Ag5", "space_group": "C2/m", "share_of_atoms": 0.184, "formation_energy_eV_per_atom": -0.076, "structure_is_from": "Alexandria"}], "energy_above_that_mixture_meV_per_atom": 0}, "structure": {"cell": {"a": 9.022, "b": 4.053, "c": 6.378, "beta": 98.09}, "sites": [["Pd", "4i", 0.429, 0, 0.287], ["Ag", "2a", 0, 0, 0], ["Ag", "4i", 0.1417, 0, 0.43], ["Ag", "4i", 0.2859, 0, 0.8569]], "relaxed_in": "r²SCAN", "before_relaxation": {"source": "a calculated one from the Alexandria database", "space_group": "C2/m", "cell": {"a": 9.156, "b": 4.078, "c": 6.479, "beta": 98.63}, "sites": [["Pd", "4i", 0.4294, 0, 0.2874], ["Ag", "2a", 0, 0, 0], ["Ag", "4i", 0.1417, 0, 0.4299], ["Ag", "4i", 0.286, 0, 0.857]]}}, "notes_on_the_results": {"notes": ["The relaxed crystal is itself among the listed phases, one from Alexandria.", "No lower state came from starting with parallel spins."]}, "run_times": {"relaxation_and_ground_state": ["The learned potential PET-MAD, first guess at the structure, which DFT may not use (7 atoms): 13 s on 4 vCPUs (AMD EPYC).", "r²SCAN single point, 4 runs (7 atoms): from 11 s (100 k-points, spin-polarised) to 18 s (288 k-points, spin-polarised, light settings) on 4 vCPUs (AMD EPYC), summing to 56 s.", "r²SCAN single point (7 atoms, 784 k-points): 11 s on 16 vCPUs (AMD EPYC).", "r²SCAN relaxation (7 atoms, 360 k-points, 6 steps): 10 s on 16 vCPUs (AMD EPYC).", "r²SCAN single point with band energies (7 atoms, 400 k-points, bands at 546 k-points): 14 s on 16 vCPUs (AMD EPYC).", "Together these used 14 vCPU-minutes."]}}